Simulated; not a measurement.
{"subject": "A step of wet etching: the B–O bond of [B(OH)F₂–OSiH₃]⁻, attacked in water by HF₂⁻, with 3 further water molecules", "context": "The cluster is a free molecule that stands for one site of borosilicate glass, with no lattice to hold it. The etchant is met in buffered and dilute HF. Clusters and etchants are crossed systematically, so this needn't be a workable etch, and one step's rate isn't a film's etch rate.", "cluster_smiles": "O[B-:1](F)(F)[O:2][SiH3]", "etchant_smiles": "[F-:3].F", "numbered_atoms": "1 is the centre, 2 leaves it, and 3 or an atom like it attacks. Protons on N, O, S and halogens are free to move, so the names are of the starting forms.", "total_charge": -2, "method": {"search": "A learned potential (OrbMol-v2), with a correction for the solvent that we fitted to DFT, searched at random for the complexes, intermediates and saddles, with protons passing directly or by way of the other molecules. It kept only paths on which the named etchant breaks the named bond, though a water may bind the centre too, and which leave the cluster's other bonds whole. So an attack by another of the molecules, on another bond or on a capping group may be faster. Most of that search ran on a quicker network that we taught to copy the potential, which then refined the lowest. All structures are closed shells, so no path by way of radicals, or of the solid's own electrons and holes, was searched.", "structures_and_vibrations": "B3LYP-D4 in PySCF, in a C-PCM continuum of water with SMD's radii (but at least 2 Å for metals), then converged the lowest candidates, followed each saddle downhill to both its ends by relaxations in short steps, and gave the vibrations, by differences of its forces. Its basis is def2-SVP on H to F, and def2-TZVP on heavier atoms without the main groups' f functions, with diffuse functions on N, chalcogens and halogens. Every structure, vibration and energy here is from DFT or beyond. ", "energies": "Final energies are single points by PySCF, in the def2-TZVPD basis with density fitting, in SMD's continuum of water at 25 °C, with SMD18's radii for Br and I and at least 2 Å for each metal. Elements past Kr have def2's scalar-relativistic core potentials, and there is no other relativity, no spin–orbit coupling and no counterpoise correction. The second continuum is C-PCM, with 1.2 times the van der Waals radii (1.32 Å for H, and at least 2.4 Å for metals) and no surface tensions. The values in a vacuum are on the same structures. There most ions with two or more negative charges don't bind their last electrons, which only the basis holds in. CCSD(T) is a composite estimate of its basis limit in a vacuum, with ωB97M-V's solvation energy added: Hartree–Fock in quadruple zeta, MP2's correlation extrapolated from triple and quadruple zeta (both by PySCF), and Psi4's DLPNO-CCSD(T) less its local MP2 in triple zeta, with its normal cut-offs, but for a tight one on pairs and looser ones on triples. The bases are jun-cc-pV(n+d)Z for H, B to F and Al to Cl, cc-pwCVnZ for the d block, and aug-cc-pwCVnZ less its highest diffuse shell for the heavier p block, with core potentials from Cu on. The d block's outer cores and the heavier p block's d shells are correlated, and other cores are frozen. On 14 small reactions of ours, the local approximation was 0.014 eV (0.6% of their mean size) from canonical CCSD(T) on average, and at most 0.04 eV (3%), and bound every complex a little too weakly.", "charges_and_bond_orders": "Charges, Wiberg's bond orders (both in intrinsic atomic orbitals) and frontier levels are ωB97M-V's in SMD. Atoms are numbered by their lines in that point's own structure, and angles are in degrees.", "free_energies": "A free energy adds to each method's energy the zero-point and thermal terms of a rigid rotor and harmonic oscillator, with Grimme's free-rotor entropy for soft modes, at 1 mol/L. Each state is the lowest arrangement that was found for it, with no symmetry number or entropy of conformers, so values are for one bond. Changes of conformer and of hydrogen bonds, the moves of protons away from an intermediate's centre or within the reactants' and products' complexes, and a metal's uptake of water are all taken to be fast.", "barriers_and_rates": "The barrier is the largest rise in free energy along the path, from the separate reactants, their complex, or any intermediate that is reached before that rise's top. B3LYP-D4, with estimated thermal terms, judges which minima off the path are so reached. But where such a minimum seemed deep enough to raise the barrier, and its way in lay within about 30 kJ/mol of that top, ωB97M-V at 25 °C settles it for all methods. Every method's barrier is along the path that is lowest by ωB97M-V, which needn't be its own lowest. Rates are Eyring's, with no tunnelling or recrossing. The continuum is that of pure water at 25 °C at every temperature, which is a rough stand-in for a hot or concentrated bath, and its own entropy is counted in the energy. Bringing molecules together costs a gas's entropy here, so a barrier from the separate reactants probably grows too fast with temperature, by roughly 15 kJ/mol in 100 K, and these rates give no reliable activation energy."}, "known_errors": "These calculations missed their check against measurements, in every method. On 31 measured rates of molecules in water, ωB97M-V's barriers are 13 kJ/mol (17%) off on average, which is over a hundredfold in rate. It orders 49 of 53 clearly different pairs of molecules' rates rightly, but its differences are about as far off as the measured ones are large. Against 19 etch rates of Si, Ge and their compounds, each taken as one site's barrier, it's 27 kJ/mol (30%) off, and orders only 16 of 21 clear pairs rightly, so it doesn't predict selectivities. Its 22 activation energies are 30 kJ/mol (51%) too low on average. No molecule tested an oxidation, fluoride's attack on Si, or any bond of Si or Ge but Si–O, and nothing tested HfO₂, ZrO₂, a low-k film or any III–V compound but AlN. For four reactions of fluoroborates, ωB97M-V's barriers are 16 kJ/mol (17%) off on average. In our own tests, three new searches in place of the one, with an earlier and less thorough way of following them up, moved 102 barriers by 4 kJ/mol (6%) on average, 13 of them by over 10, and by at most 26. Converging and vibrating the structures again in a triple-zeta basis on every atom moved 21 smaller cases' barriers by 1.2 kJ/mol (1.4%) on average, and by at most 4. The forces leave out the grid's response. Adding it, on a finer grid, moved 34 structures' free energies by 0.3 kJ/mol on average (0.4% of a typical barrier), and by at most 3.", "separate_reactants": {"about": "The zero of every level is the cluster alone at 1 mol/L, and the etchant together with its waters at 1 mol/L, each in the continuum. The etchant's waters are arranged as in a further search, for forms with fewer hydrogen bonds, whose softer vibrations lower the free energy. ", "cluster": {"centre": "B2", "centre's_charge": 1.0, "centre's_neighbours": [{"atoms": "B2–O5", "group": "O(Si), which leaves", "length_ang": 1.451, "bond_order": 0.78, "charge": -0.93, "hydrogen_bonds_accepted": 0}, {"atoms": "B2–O1", "group": "OH", "length_ang": 1.447, "bond_order": 0.81, "charge": -0.83, "hydrogen_bonds_accepted": 0, "angle_from_the_leaving_atom": 111}, {"atoms": "B2–F3", "group": "F", "length_ang": 1.44, "bond_order": 0.68, "charge": -0.55, "hydrogen_bonds_accepted": 0, "angle_from_the_leaving_atom": 109}, {"atoms": "B2–F4", "group": "F", "length_ang": 1.446, "bond_order": 0.67, "charge": -0.55, "hydrogen_bonds_accepted": 0, "angle_from_the_leaving_atom": 110}], "highest_filled_eV": -10.496, "lowest_empty_eV": 0.838}, "etchant_with_its_waters": {"molecules": "HF₂⁻ + 3 H₂O", "highest_filled_eV": -11.33, "imaginary_modes_counted_as_real_per_cm": ["52i"]}}, "mechanism": "dissociative: the bond breaks before the new group binds", "lowest_path_found": [{"point": "the reactants' complex", "molecules": "BSiH₄O₂F₂⁻ + HF₂⁻ + 3 H₂O", "free_energy_at_25_C_kJ_per_mol": {"ωB97M-V": 31.6, "PBE0-D3(BJ)": 30.4, "r²SCAN-D4": 22.5, "LC-ωPBE-D3(BJ)": 38.5, "CCSD(T)": 37.1, "ωB97M-V in C-PCM": 28.6}, "energy_without_thermal_terms_by_ωB97M-V_kJ_per_mol": -43.9, "centre": "B2", "centre's_charge": 0.97, "centre's_neighbours": [{"atoms": "B2–O5", "group": "O(Si), which leaves", "length_ang": 1.466, "bond_order": 0.75, "charge": -0.91, "hydrogen_bonds_accepted": 1}, {"atoms": "B2–O1", "group": "OH", "length_ang": 1.432, "bond_order": 0.84, "charge": -0.8, "hydrogen_bonds_accepted": 1, "angle_from_the_leaving_atom": 113}, {"atoms": "B2–F3", "group": "F", "length_ang": 1.464, "bond_order": 0.65, "charge": -0.52, "hydrogen_bonds_accepted": 1, "angle_from_the_leaving_atom": 107}, {"atoms": "B2–F4", "group": "F", "length_ang": 1.427, "bond_order": 0.7, "charge": -0.53, "hydrogen_bonds_accepted": 0, "angle_from_the_leaving_atom": 110}]}, {"point": "saddle 1", "what": "Between the two ends of its descents, B2–O5 breaks and H16 moves from F7 to O5.", "unstable_mode_per_cm": "77i", "that_mode_mostly_changes": ["B2–O5"], "free_energy_at_25_C_kJ_per_mol": {"ωB97M-V": 94.6, "PBE0-D3(BJ)": 93.9, "r²SCAN-D4": 81.3, "LC-ωPBE-D3(BJ)": 105.2, "CCSD(T)": 101.4, "ωB97M-V in C-PCM": 97.5}, "energy_without_thermal_terms_by_ωB97M-V_kJ_per_mol": 23.5, "note": "By ωB97M-V, with the thermal terms, it lies under a neighbouring minimum, and so is no barrier from that side.", "centre": "B2", "centre's_charge": 1.07, "centre's_neighbours": [{"atoms": "B2–O5", "group": "OH(Si), which leaves", "length_ang": 2.264, "bond_order": 0.16, "charge": -0.88, "hydrogen_bonds_accepted": 0}, {"atoms": "B2–O1", "group": "OH", "length_ang": 1.335, "bond_order": 1.09, "charge": -0.79, "hydrogen_bonds_accepted": 0, "angle_from_the_leaving_atom": 101}, {"atoms": "B2–F3", "group": "F", "length_ang": 1.358, "bond_order": 0.81, "charge": -0.46, "hydrogen_bonds_accepted": 0, "angle_from_the_leaving_atom": 93}, {"atoms": "B2–F4", "group": "F", "length_ang": 1.357, "bond_order": 0.81, "charge": -0.46, "hydrogen_bonds_accepted": 0, "angle_from_the_leaving_atom": 92}]}, {"point": "intermediate 1", "what": "an intermediate with the bond broken and nothing in its place", "molecules": "BHOF₂ + SiH₄O + 2 F⁻ + 3 H₂O", "free_energy_at_25_C_kJ_per_mol": {"ωB97M-V": 95.0, "PBE0-D3(BJ)": 86.8, "r²SCAN-D4": 79.8, "LC-ωPBE-D3(BJ)": 101.9, "CCSD(T)": 100.2, "ωB97M-V in C-PCM": 95.8}, "energy_without_thermal_terms_by_ωB97M-V_kJ_per_mol": 25.6, "centre": "B2", "centre's_charge": 1.12, "centre's_neighbours": [{"atoms": "B2–O5", "group": "OH(Si), which leaves", "length_ang": 4.285, "bond_order": 0, "charge": -0.93, "hydrogen_bonds_accepted": 1}, {"atoms": "B2–O1", "group": "OH", "length_ang": 1.323, "bond_order": 1.13, "charge": -0.77, "hydrogen_bonds_accepted": 1, "angle_from_the_leaving_atom": 74}, {"atoms": "B2–F3", "group": "F", "length_ang": 1.347, "bond_order": 0.84, "charge": -0.45, "hydrogen_bonds_accepted": 0, "angle_from_the_leaving_atom": 115}, {"atoms": "B2–F4", "group": "F", "length_ang": 1.347, "bond_order": 0.84, "charge": -0.45, "hydrogen_bonds_accepted": 0, "angle_from_the_leaving_atom": 84}]}, {"point": "held point 1", "what": "No lower saddle was found for this part, in which B2–F8 forms. In its place this is the structure relaxed with B2–F8 held apart, from which DFT falls to the bonded side when it's let go.", "force_left_on_that_bond_eV_per_ang": 0.09, "free_energy_at_25_C_kJ_per_mol": {"ωB97M-V": 96.2, "PBE0-D3(BJ)": 91.2, "r²SCAN-D4": 84.0, "LC-ωPBE-D3(BJ)": 102.1, "CCSD(T)": 101.4, "ωB97M-V in C-PCM": 99.9}, "energy_without_thermal_terms_by_ωB97M-V_kJ_per_mol": 39.4, "centre": "B2", "centre's_charge": 1.11, "centre's_neighbours": [{"atoms": "B2–O5", "group": "OH(Si), which leaves", "length_ang": 3.83, "bond_order": 0, "charge": -0.97, "hydrogen_bonds_accepted": 0}, {"atoms": "B2–O1", "group": "OH", "length_ang": 1.322, "bond_order": 1.13, "charge": -0.78, "hydrogen_bonds_accepted": 0, "angle_from_the_leaving_atom": 73}, {"atoms": "B2–F3", "group": "F", "length_ang": 1.348, "bond_order": 0.84, "charge": -0.45, "hydrogen_bonds_accepted": 0, "angle_from_the_leaving_atom": 74}, {"atoms": "B2–F4", "group": "F", "length_ang": 1.349, "bond_order": 0.83, "charge": -0.46, "hydrogen_bonds_accepted": 0, "angle_from_the_leaving_atom": 127}, {"atoms": "B2–F8", "group": "F", "length_ang": 3.007, "bond_order": 0.04, "charge": -0.67, "hydrogen_bonds_accepted": 3, "angle_from_the_leaving_atom": 41}], "other_imaginary_modes_counted_as_real_per_cm": ["9i"]}, {"point": "the products' complex", "molecules": "BHOF₃⁻ + SiH₄O + F⁻ + 3 H₂O", "free_energy_at_25_C_kJ_per_mol": {"ωB97M-V": 19.7, "PBE0-D3(BJ)": 20.1, "r²SCAN-D4": 10.0, "LC-ωPBE-D3(BJ)": 29.1, "CCSD(T)": 22.6, "ωB97M-V in C-PCM": 22.9}, "energy_without_thermal_terms_by_ωB97M-V_kJ_per_mol": -58.4, "centre": "B2", "centre's_charge": 1.05, "centre's_neighbours": [{"atoms": "B2–O5", "group": "OH(Si), which leaves", "length_ang": 3.447, "bond_order": 0, "charge": -0.92, "hydrogen_bonds_accepted": 1}, {"atoms": "B2–O1", "group": "OH", "length_ang": 1.431, "bond_order": 0.82, "charge": -0.79, "hydrogen_bonds_accepted": 1}, {"atoms": "B2–F3", "group": "F", "length_ang": 1.433, "bond_order": 0.69, "charge": -0.51, "hydrogen_bonds_accepted": 1}, {"atoms": "B2–F4", "group": "F", "length_ang": 1.414, "bond_order": 0.72, "charge": -0.52, "hydrogen_bonds_accepted": 0}, {"atoms": "B2–F7", "group": "F", "length_ang": 1.44, "bond_order": 0.67, "charge": -0.52, "hydrogen_bonds_accepted": 1}]}], "barrier": {"at_25_C_kJ_per_mol": {"ωB97M-V": 96.2, "PBE0-D3(BJ)": 93.9, "r²SCAN-D4": 84.0, "LC-ωPBE-D3(BJ)": 105.2, "CCSD(T)": 101.4, "ωB97M-V in C-PCM": 99.9}, "range_over_the_methods_kJ_per_mol": 21.2, "that_range_as_percent_of_ωB97M-V's_barrier": 22, "by_ωB97M-V_it_runs": "from the separate reactants to held point 1", "its_parts_by_ωB97M-V_kJ_per_mol": {"energy_in_a_vacuum": 265.7, "the_continuum": -226.2, "zero_point_energy": 5.3, "thermal_enthalpy": -0.3, "minus_T_times_entropy": 51.7}, "the_same_rise_by_the_structures'_B3LYP-D4_kJ_per_mol": 93.0}, "rates": [{"celsius": 25, "barrier_by_ωB97M-V_kJ_per_mol": 96.2, "log10_of_the_rate_per_second_with_1_mol_per_L_of_etchant": {"ωB97M-V": -4.1, "PBE0-D3(BJ)": -3.6, "r²SCAN-D4": -1.9, "LC-ωPBE-D3(BJ)": -5.6, "CCSD(T)": -5.0, "ωB97M-V in C-PCM": -4.7}, "log10_of_the_dilute_rate_constant_from_the_separate_reactants_by_ωB97M-V_L_per_mol_s": -4.1}, {"celsius": 80, "barrier_by_ωB97M-V_kJ_per_mol": 106.2, "log10_of_the_rate_per_second_with_1_mol_per_L_of_etchant": {"ωB97M-V": -2.8, "PBE0-D3(BJ)": -2.7, "r²SCAN-D4": -1.0, "LC-ωPBE-D3(BJ)": -4.4, "CCSD(T)": -3.8, "ωB97M-V in C-PCM": -3.4}}], "another_path": {"mechanism": "dissociative: the bond breaks before the new group binds", "points": ["the reactants' complex", {"point": "saddle 2", "what": "Between the two ends of its descents, B2–O5 breaks, H12 moves from O1 to O9 and H16 moves from F7 to O5.", "unstable_mode_per_cm": "302i", "that_mode_mostly_changes": ["O1–H12", "O9–H12"], "free_energy_at_25_C_kJ_per_mol": {"ωB97M-V": 110.7, "PBE0-D3(BJ)": 98.4, "r²SCAN-D4": 88.7, "LC-ωPBE-D3(BJ)": 114.4, "CCSD(T)": 119.4, "ωB97M-V in C-PCM": 110.6}, "energy_without_thermal_terms_by_ωB97M-V_kJ_per_mol": 46.8, "centre": "B2", "centre's_charge": 1.07, "centre's_neighbours": [{"atoms": "B2–O5", "group": "OH(Si), which leaves", "length_ang": 3.576, "bond_order": 0, "charge": -0.96, "hydrogen_bonds_accepted": 0}, {"atoms": "B2–O1", "group": "O", "length_ang": 1.304, "bond_order": 1.26, "charge": -0.84, "hydrogen_bonds_accepted": 2, "angle_from_the_leaving_atom": 82}, {"atoms": "B2–F3", "group": "F", "length_ang": 1.363, "bond_order": 0.81, "charge": -0.47, "hydrogen_bonds_accepted": 0, "angle_from_the_leaving_atom": 116}, {"atoms": "B2–F4", "group": "F", "length_ang": 1.364, "bond_order": 0.81, "charge": -0.47, "hydrogen_bonds_accepted": 0, "angle_from_the_leaving_atom": 74}], "other_changing_bonds": [{"atoms": "O1–H12", "length_ang": 1.288, "bond_order": 0.34}, {"atoms": "O9–H12", "length_ang": 1.138, "bond_order": 0.5}]}, {"point": "intermediate 2", "what": "an intermediate with the bond broken and nothing in its place", "molecules": "BOF₂⁻ + SiH₄O + HF₂⁻ + 3 H₂O", "free_energy_at_25_C_kJ_per_mol": {"ωB97M-V": 101.8, "PBE0-D3(BJ)": 93.9, "r²SCAN-D4": 90.1, "LC-ωPBE-D3(BJ)": 109.2, "CCSD(T)": 102.7, "ωB97M-V in C-PCM": 98.3}, "energy_without_thermal_terms_by_ωB97M-V_kJ_per_mol": 38.8, "centre": "B2", "centre's_charge": 1.06, "centre's_neighbours": [{"atoms": "B2–O5", "group": "OH(Si), which leaves", "length_ang": 3.372, "bond_order": 0, "charge": -0.92, "hydrogen_bonds_accepted": 1}, {"atoms": "B2–O1", "group": "O", "length_ang": 1.3, "bond_order": 1.3, "charge": -0.87, "hydrogen_bonds_accepted": 3, "angle_from_the_leaving_atom": 42}, {"atoms": "B2–F3", "group": "F", "length_ang": 1.368, "bond_order": 0.81, "charge": -0.47, "hydrogen_bonds_accepted": 0, "angle_from_the_leaving_atom": 166}, {"atoms": "B2–F4", "group": "F", "length_ang": 1.371, "bond_order": 0.8, "charge": -0.47, "hydrogen_bonds_accepted": 0, "angle_from_the_leaving_atom": 82}]}, {"point": "saddle 3", "what": "Between the two ends of its descents, B2–F7 forms and H12 moves from O5 to O1.", "unstable_mode_per_cm": "272i", "that_mode_mostly_changes": ["O1–H12", "O5–H12"], "free_energy_at_25_C_kJ_per_mol": {"ωB97M-V": 107.9, "PBE0-D3(BJ)": 98.1, "r²SCAN-D4": 86.6, "LC-ωPBE-D3(BJ)": 116.0, "CCSD(T)": 114.8, "ωB97M-V in C-PCM": 104.1}, "energy_without_thermal_terms_by_ωB97M-V_kJ_per_mol": 52.1, "centre": "B2", "centre's_charge": 1.05, "centre's_neighbours": [{"atoms": "B2–O5", "group": "OH(Si), which leaves", "length_ang": 3.228, "bond_order": 0, "charge": -0.95, "hydrogen_bonds_accepted": 2}, {"atoms": "B2–O1", "group": "O", "length_ang": 1.305, "bond_order": 1.27, "charge": -0.88, "hydrogen_bonds_accepted": 1, "angle_from_the_leaving_atom": 42}, {"atoms": "B2–F3", "group": "F", "length_ang": 1.366, "bond_order": 0.8, "charge": -0.47, "hydrogen_bonds_accepted": 0, "angle_from_the_leaving_atom": 165}, {"atoms": "B2–F4", "group": "F", "length_ang": 1.367, "bond_order": 0.79, "charge": -0.48, "hydrogen_bonds_accepted": 0, "angle_from_the_leaving_atom": 83}, {"atoms": "B2–F7", "group": "F", "length_ang": 2.766, "bond_order": 0.06, "charge": -0.62, "hydrogen_bonds_accepted": 2, "angle_from_the_leaving_atom": 89}], "other_changing_bonds": [{"atoms": "O1–H12", "length_ang": 1.28, "bond_order": 0.34}, {"atoms": "O5–H12", "length_ang": 1.141, "bond_order": 0.49}, {"atoms": "F8–H16", "length_ang": 1.134, "bond_order": 0.42}]}, "the products' complex"], "barrier_at_25_C_kJ_per_mol": {"ωB97M-V": 110.7, "PBE0-D3(BJ)": 98.4, "r²SCAN-D4": 90.1, "LC-ωPBE-D3(BJ)": 116.0, "CCSD(T)": 119.4, "ωB97M-V in C-PCM": 110.6}}, "net_reaction": {"about": "That bond's reaction with the neutral reagent, between separate molecules in the continuum with no explicit water, each at 1 mol/L but for water, which is pure. Against eight measured equilibria, ωB97M-V's net reactions are 28 kJ/mol (109%) too favourable for the four in which HF replaces a borate's OH, and 6 (47%) off on average for the rest. Against the NBS tables (Wagman et al., J. Phys. Chem. Ref. Data 11, Suppl. 2, 1982), ωB97M-V in SMD hydrates a lone HF 14 kJ/mol (43%) too weakly, and a water 4 kJ/mol (16%) too strongly, which by itself makes the side with HF too high.", "smiles": "F + O[B-](F)(F)O[SiH3] >> O[B-](F)(F)F + O[SiH3]", "free_energy_at_25_C_kJ_per_mol": {"ωB97M-V": -45.3, "PBE0-D3(BJ)": -46.5, "r²SCAN-D4": -47.3, "LC-ωPBE-D3(BJ)": -46.0, "CCSD(T)": -45.2, "ωB97M-V in C-PCM": -43.8}, "energy_without_thermal_terms_by_ωB97M-V_kJ_per_mol": -40.0}, "other_saddles_or_held_points": {"about": "These are the structures' own B3LYP-D4 energies, with no thermal terms, above the reactants' complex. None is on the paths above.", "list": [{"between": ["the products' complex", "an intermediate with the bond broken and nothing in its place"], "is_a_saddle": false, "energy_kJ_per_mol": 86.5, "changing_bonds_ang": ["B–F 3.01"]}, {"between": ["intermediate 2", "a side reaction's product"], "is_a_saddle": true, "energy_kJ_per_mol": 87.1, "changing_bonds_ang": ["O–H 1.27", "O–H 1.15"]}, {"between": ["intermediate 2", "an intermediate with the bond broken and nothing in its place"], "is_a_saddle": true, "energy_kJ_per_mol": 95.7, "changing_bonds_ang": ["O–H 1.21", "O–H 1.20", "F–H 1.08", "O–H 1.28"]}, {"between": ["intermediate 1", "an intermediate with the bond broken and nothing in its place"], "is_a_saddle": true, "energy_kJ_per_mol": 97.7, "changing_bonds_ang": ["O–H 1.20", "O–H 1.22"]}]}, "starts_in_the_search": 9723, "doubts": ["With a charge of -2, the continuum's errors are likely to be much larger than usual.", "Some of these results are doubtful; see the notes after them."], "series": ["B⁻–OSiH₃, with OH or F on the centre, in which what changes is the number of F groups on the centre", "[B(OH)F₂–OSiH₃]⁻ with each etchant"], "structures_ang": {"the separate cluster": ["O 1.207 1.140 -0.076", "B 0.463 0.500 0.987", "F 0.116 1.437 2.025", "F 1.267 -0.514 1.631", "O -0.758 -0.089 0.471", "Si -1.013 -0.805 -0.977", "H 2.064 1.460 0.237", "H 0.062 -1.778 -1.314", "H -1.102 0.183 -2.085", "H -2.305 -1.533 -0.898"], "the reactants' complex": ["O 1.446 0.870 0.544", "B 0.953 0.979 -0.796", "F 0.307 2.273 -1.018", "F 2.064 0.935 -1.689", "O -0.019 -0.063 -1.142", "Si -1.196 0.012 -2.288", "F -0.503 0.550 2.410", "F -1.123 -1.661 2.444", "O -1.759 2.444 0.941", "O 0.182 -2.509 0.173", "O 2.762 -1.548 0.874", "H 0.728 0.765 1.205", "H -0.673 0.532 -3.578", "H -1.694 -1.371 -2.489", "H -2.332 0.867 -1.863", "H -0.841 -0.622 2.434", "H -1.373 1.746 1.517", "H -1.127 2.495 0.202", "H 0.125 -1.664 -0.329", "H -0.306 -2.314 1.000", "H 1.966 -2.084 0.671", "H 2.410 -0.632 0.776"], "saddle 1": ["O -2.190 -1.149 -0.922", "B -2.178 0.159 -1.188", "F -2.393 1.111 -0.244", "F -2.346 0.585 -2.465", "O 0.050 0.561 -1.248", "Si 0.583 2.115 -1.440", "F 1.336 -0.698 0.512", "F -2.143 -1.902 1.434", "O 3.530 0.704 0.835", "O 0.195 -3.106 0.892", "O -0.489 -0.054 2.420", "H -2.186 -1.425 0.068", "H 0.447 2.896 -0.184", "H -0.246 2.736 -2.498", "H 2.010 2.135 -1.852", "H 0.543 0.010 -0.552", "H 3.692 1.118 -0.025", "H 2.707 0.165 0.702", "H -0.701 -2.764 1.124", "H 0.702 -2.279 0.722", "H -1.168 -0.711 2.127", "H 0.244 -0.209 1.783"], "intermediate 1": ["O 0.885 1.809 -0.762", "B 1.238 1.278 -1.922", "F 0.623 1.640 -3.065", "F 2.223 0.372 -2.069", "O -0.731 -1.847 0.249", "Si -1.073 -1.958 -1.356", "F 2.021 1.102 1.251", "F -1.936 -0.166 1.614", "O -1.952 1.769 -0.185", "O 1.958 -1.558 1.014", "O -0.003 1.006 3.024", "H 1.404 1.492 0.101", "H -0.406 -3.179 -1.868", "H -0.564 -0.787 -2.117", "H -2.537 -2.055 -1.594", "H -1.238 -1.159 0.820", "H -1.979 1.053 0.498", "H -1.005 1.846 -0.408", "H 1.022 -1.701 0.756", "H 2.027 -0.578 1.115", "H 0.750 1.055 2.390", "H -0.727 0.565 2.516"], "held point 1": ["O -1.556 -1.377 -0.174", "B -2.031 -1.097 1.028", "F -1.687 -1.836 2.100", "F -2.921 -0.115 1.278", "O 1.783 -0.853 1.277", "Si 1.948 -1.644 -0.151", "F -2.061 0.211 -1.966", "F 0.088 0.948 1.635", "O -0.226 -0.326 -3.755", "O 1.326 2.809 2.970", "O -0.780 2.136 -0.571", "H -1.808 -0.718 -0.932", "H 1.500 -0.810 -1.298", "H 3.389 -1.963 -0.327", "H 1.194 -2.925 -0.175", "H 1.068 -0.139 1.400", "H -0.926 -0.122 -3.079", "H 0.557 -0.545 -3.228", "H 0.861 2.100 2.446", "H 2.009 3.148 2.374", "H -0.468 1.666 0.242", "H -1.258 1.452 -1.095"], "the products' complex": ["O 0.859 1.003 -0.316", "B 0.024 1.386 -1.412", "F 0.646 1.152 -2.682", "F -0.282 2.763 -1.313", "O -0.388 1.059 1.995", "Si -2.039 1.026 1.993", "F -1.221 0.663 -1.422", "F 1.619 -1.535 -0.190", "O 1.120 -1.366 2.419", "O 2.288 -1.221 -2.730", "O -0.899 -2.103 -0.795", "H 1.151 0.056 -0.335", "H -2.567 -0.241 1.426", "H -2.603 2.161 1.219", "H -2.464 1.137 3.409", "H 0.085 1.082 1.105", "H 1.341 -1.473 1.461", "H 0.578 -0.553 2.434", "H 1.785 -0.405 -2.894", "H 2.093 -1.410 -1.778", "H -1.179 -1.204 -1.042", "H 0.052 -1.974 -0.554"], "saddle 2": ["O -1.883 -0.494 0.040", "B -2.657 0.122 -0.809", "F -3.718 0.893 -0.437", "F -2.512 0.068 -2.164", "O 0.373 1.873 -1.546", "Si 0.183 2.476 -0.029", "F 1.614 -0.303 -1.836", "F 1.174 -2.223 1.493", "O 0.009 -1.835 -0.666", "O -0.806 -0.848 2.631", "O 3.058 -0.633 0.434", "H -0.891 -1.200 -0.379", "H 0.963 3.734 0.128", "H 0.638 1.509 1.000", "H -1.248 2.801 0.198", "H 0.883 1.008 -1.671", "H 0.649 -1.235 -1.186", "H 0.490 -2.049 0.219", "H -0.036 -1.362 2.281", "H -1.307 -0.626 1.819", "H 2.415 -1.218 0.904", "H 2.609 -0.456 -0.425"], "intermediate 2": ["O -1.697 0.125 -0.387", "B -2.642 0.662 -1.101", "F -3.821 1.137 -0.597", "F -2.579 0.828 -2.460", "O 0.296 -0.907 -1.627", "Si 0.832 -0.126 -2.975", "F 1.124 -0.070 2.521", "F 2.247 0.232 4.550", "O -1.472 -0.871 2.171", "O 0.289 1.814 0.744", "O 1.990 -1.641 0.486", "H 1.756 0.101 3.665", "H 2.208 -0.609 -3.245", "H -0.018 -0.422 -4.159", "H 0.855 1.346 -2.775", "H -0.515 -0.510 -1.147", "H -1.629 -0.509 1.267", "H -0.546 -0.613 2.366", "H -0.428 1.299 0.318", "H 1.409 -1.382 -0.262", "H 0.647 1.193 1.415", "H 1.694 -1.077 1.234"], "saddle 3": ["O -1.538 -0.886 -0.789", "B -1.018 -1.529 -1.798", "F -1.338 -2.820 -2.111", "F -0.172 -0.975 -2.718", "O -0.650 1.314 -0.314", "Si -0.899 2.607 -1.282", "F 1.254 -2.429 -0.501", "F 0.507 -2.940 1.598", "O -0.804 1.223 2.446", "O 1.873 0.178 -0.055", "O 1.387 -0.560 2.611", "H -1.082 0.289 -0.568", "H -1.159 3.820 -0.460", "H 0.289 2.888 -2.135", "H -2.066 2.390 -2.182", "H 0.868 -2.704 0.549", "H -0.075 0.585 2.613", "H -0.794 1.322 1.466", "H 1.014 0.646 -0.175", "H 1.680 -0.751 -0.316", "H 1.038 -1.450 2.384", "H 1.685 -0.219 1.736"]}, "notes_on_the_results": {"doubts": ["The highest point of the climb is held point 1, and no saddle, so the barrier is only a rough one."]}, "run_times": ["search by a learned potential (OrbMol-v2) plus a model of solvation, 2 runs (12 to 22 atoms): 333 to 1,329 s each on 16 vCPUs (AMD EPYC).", "convergence of saddles, with the descents to their ends, by B3LYP-D4 in C-PCM water, in PySCF, 9 runs (22 atoms): 160 to 1,292 s each on 8 vCPUs (AMD EPYC, Intel Xeon).", "relaxation of the lowest candidates by B3LYP-D4 in C-PCM water, in PySCF, 4 runs (22 atoms): 276 to 420 s each on 8 vCPUs (AMD EPYC, Intel Xeon).", "vibrations by B3LYP-D4 in C-PCM water, in PySCF, 8 runs (22 atoms): 327 to 635 s each on 16 vCPUs (AMD EPYC, Intel Xeon).", "def2-TZVPD single points in PySCF, in four functionals in SMD water, and in ωB97M-V also in C-PCM and a vacuum, 19 runs (2 to 22 atoms): 11 to 831 s each on 4 vCPUs (AMD EPYC, Intel Xeon).", "search by a learned potential (OrbMol-v2) plus a model of solvation, 4 runs (2 to 10 atoms): 11 to 236 s each on 4 vCPUs (AMD EPYC, Intel Xeon).", "relaxation of the lowest candidates by B3LYP-D4 in C-PCM water, in PySCF, 5 runs (2 to 12 atoms): 12 to 206 s each on 4 vCPUs (AMD EPYC, Intel Xeon).", "vibrations by B3LYP-D4 in C-PCM water, in PySCF, 5 runs (2 to 12 atoms): 7 to 189 s each on 4 vCPUs (AMD EPYC, Intel Xeon)."]}